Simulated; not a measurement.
{"step": "Ta(CH3O)3(NH)* → Ta(CH3OH)(CH3O)2N*", "face": "ε-TaN(10-11)", "about": "Part of a network of reactions for the thermal atomic layer deposition of TaN on itself. The slab was cut from the crystal at rev-vdW-DF2's lattice (a = 5.210, c = 2.913 Å), and is 9.2 Å thick, with its lowest 58% of atoms held and N outermost. In rev-vdW-DF2 it had the lowest surface energy of 12 endings with the film's own formula, of 4 low-index faces that aren't polar, each in its smallest cell. In rev-vdW-DF2's tests of this slab with Cl, CO and an adatom, a finer k-mesh than the energies' moved an energy of adsorption by up to 0.02 eV (0.7%), a wider cell (where the site was the same) by 0.006 eV (0.3%), and more held layers by 0.03 eV (1.1%), where the percentages are of those energies' mean size. Vibrations are taken on a rigid slab, so by the reduced mass the stretch of a bond to one of its N, other than H's, can be a quarter or more too low. The film is taken to be this form of the crystal, though it may grow in another, or be amorphous.", "method": "Plane-wave PAW DFT in our DFT code. rev-vdW-DF2 made the structures and vibrations, from starts that learned potentials proposed, and r²SCAN+rVV10, optB88-vdW and RPBE are single points on those structures. optB88-vdW is close kin to rev-vdW-DF2, so their agreement shows little, and RPBE has no dispersion, so it binds large fragments too weakly. A star marks what is adsorbed. Each fragment is alone in its cell on a clean face, where a film that grows is crowded and rough. Energies are electronic, with no zero-point energy unless they say so. The slab is Ta48N48, with its lowest 56 atoms held, in a cell of 1.12 nm² by 27.5 Å, with a dipole correction. Its k-mesh is 2×2 shifted for structures and 3×3 shifted for energies, which are extrapolated from a Gaussian smearing of 0.2 eV. Each energy had a search for lower electronic states. rev-vdW-DF2's also tested for a magnet, and the other methods have spin only where it found one. Wavenumbers are with the slab held still, so by the reduced mass the stretch of a bond to one of its atoms is too low, by up to about half where that atom is much the lighter. Reactants and products are each at their lowest found, and apart, from runs that aren't among those timed here. Atoms count as bonded within 1.22 times the sum of their covalent radii plus 0.1 Å, and hollows of different stacking aren't told apart.", "search": "The learned potential PET-MAD began 18 scans and 40 guesses with the bonds half made, and refined the lowest, which it also tried at 24 other places. Another learned potential climbed from 32 copies of the lowest tops. DFT tried 3 of the lowest paths, and a lower one may exist. Moves between sites and conformers are taken to be faster than the step. One calculator jumped between all these structures, which is the likely cause of any warning on its trajectory's energy.", "known_errors": ["Against 15 barriers of small molecules on Ru, Rh, Ir and NiAl, derived from measurements (three are those of functionals that match molecular beams, one of them RPBE), the mean absolute error was 0.41 eV (46% of the mean size) in rev-vdW-DF2, 0.50 (55%) in r²SCAN+rVV10, 0.35 (39%) in optB88-vdW and 0.16 (18%) in RPBE. On average rev-vdW-DF2 put the 7 from the gas 0.56 eV (77%) too low, the 5 splittings on the surface 0.29 eV (31%) too low and the 3 recombinations 0.28 eV (22%) too high. In rev-vdW-DF2, 29 differences between them of over 0.2 eV (0.87 on average) were 58% off, and 86% had the right sign. So rev-vdW-DF2 missed our pass mark (0.2 eV and 25%, with differences under 50% off and 85% right in sign). RPBE met it. Trends between faces are barely tested. No measured case had a halogen, a precursor or a large ligand, or was on Mo or a silicide.", "In all 26 whole reactions that were checked against tabulated enthalpies (of metal halides, carbonyls and RuO₄), all four methods put the way from the gaseous precursor to the film too far uphill, by a mean 1.6 to 1.9 eV a molecule (47% to 57% of the mean size). Their spread doesn't show this error, and how it's shared among the steps is unknown.", "A random 162 steps were searched again on PET-MAD alone, about three times as hard and from another seed. In rev-vdW-DF2 its top was over 0.1 eV lower (about 14% of a typical barrier) in 24, and that much higher in 11. Only 10 of the lower ones were converged saddles that lead to the products, and those were at most 0.5 eV lower.", "As a test of the program alone, VASP made r²SCAN+rVV10 single points on the same structures for 1099 steps of smaller fragments without spin. Its barriers differed from our DFT code's by a mean 0.004 eV (0.6% of their mean size), and by at most 0.03."], "outcome": "The top is a saddle that was converged on DFT's forces, with a negative curvature along its mode. DFT relaxations from its two sides gave the structures before and after it. Those could stop at 0.05 eV/Å, so either may be a shelf and no true minimum.", "top_above_the_reactants_eV": {"rev-vdW-DF2": 1.22, "r²SCAN+rVV10": 1.29, "optB88-vdW": 1.28, "RPBE": 1.15, "range": "0.14 eV, 11% of their mean size (0.07 eV without RPBE)"}, "reaction_energy_eV": {"rev-vdW-DF2": 0.81, "r²SCAN+rVV10": 0.89, "optB88-vdW": 0.83, "RPBE": 0.62, "range": "0.27 eV, 34% of their mean size (0.08 eV without RPBE)", "signs": "agree"}, "rates": {"about": "By transition-state theory, at kT/h over the highest in free energy of the top and the two sides, with no tunnelling, diffusion or count of equivalent paths. Where two fragments meet, a constant is per site, and is to be multiplied by both coverages. The adsorbate's atoms vibrate harmonically on a rigid slab, with imaginary modes and those under 50 cm⁻¹ raised to that, which understates the entropy of what is loosely bound.", "°C": [200, 300, 400], "forward": {"rev-vdW-DF2_zero_point_change_to_the_top_eV": -0.12, "rev-vdW-DF2_prefactor_over_the_top_at_300_°C_per_s": "3.4e+13", "log10_rate_constant_per_s": {"rev-vdW-DF2": [1.7, 3.8, 5.3], "r²SCAN+rVV10": [1.0, 3.2, 4.8], "optB88-vdW": [1.1, 3.3, 4.9], "RPBE": [2.5, 4.5, 5.9], "range": [1.5, 1.3, 1.1], "range_without_RPBE": [0.7, 0.6, 0.5]}}, "backward": {"rev-vdW-DF2_zero_point_change_to_the_top_eV": -0.12, "rev-vdW-DF2_prefactor_over_the_top_at_300_°C_per_s": "3.5e+12", "log10_rate_constant_per_s": {"rev-vdW-DF2": [9.4, 10.0, 10.4], "r²SCAN+rVV10": [9.5, 10.1, 10.5], "optB88-vdW": [9.0, 9.6, 10.1], "RPBE": [8.1, 8.9, 9.5], "range": [1.4, 1.2, 1.0], "range_without_RPBE": [0.5, 0.5, 0.4]}}}, "in_rev-vdW-DF2": {"apart": {"Ta(CH3O)3(NH)*": "Ta to 2 N and 4 Ta; O to 1 Ta (×2); N to 2 Ta", "Ta(CH3OH)(CH3O)2N*": "Ta to 2 N and 4 Ta; O to 1 Ta; N to 2 Ta"}, "along_the_path": {"before": {"eV_against_the_top_on_the_structures_mesh": -1.23, "parting_N17–H18_Å": 1.03, "forming_O11–H18_Å": 3.56, "bonded": "Ta to 2 N and 4 Ta; O to 1 Ta (×2); N to 2 Ta"}, "top": {"eV_against_the_top_on_the_structures_mesh": 0.0, "parting_N17–H18_Å": 1.41, "forming_O11–H18_Å": 1.15, "bonded": "Ta to 2 N and 4 Ta; O to 1 Ta (×2); N to 2 Ta"}, "after": {"eV_against_the_top_on_the_structures_mesh": -0.41, "parting_N17–H18_Å": 2.44, "forming_O11–H18_Å": 1.01, "bonded": "Ta to 2 N and 4 Ta; O to 1 Ta; N to 2 Ta"}}, "at_the_top": {"bonds_to_the_slab_Å": {"Ta1–N(s)": [2.04, 2.19], "Ta1–Ta(s)": [2.8, 3.15, 3.25, 3.45], "O6–Ta(s)": [2.07], "O11–Ta(s)": [2.58], "N17–Ta(s)": [2.07, 2.14]}, "own_bonds_Å": {"Ta1–O6": 2.12, "C2–O6": 1.43, "Ta1–O11": 2.22, "C7–O11": 1.44, "Ta1–O16": 1.91, "C12–O16": 1.41, "Ta1–N17": 2.17, "Ta1–H18": 2.24, "O11–H18": 1.15}, "bader_charge_e": -0.48, "bader_charges_e": {"Ta1": 2.33, "C2": 0.48, "O6": -1.2, "C7": 0.46, "O11": -1.17, "C12": 0.54, "O16": -1.13, "N17": -1.53}, "work_function_eV": {"clean": 4.28, "with_it": 3.25}, "d_band_centre_of_the_bonded_atoms_when_clean_eV": 0.92, "largest_move_of_a_slab_atom_Å": 0.14, "wavenumbers_cm-1": "984i 41 53 65 88 93 100 118 125 144 158 169 176 194 198 210 244 270 361 374 440 461 508 547 621 1003 1015 1099 1103 1128 1129 1132 1137 1143 1154 1406 1411 1417 1424 1433 1435 1440 1445 1451 1733 2887 2927 2931 2955 2978 2997 3006 3016 3023", "structure_Å": "Ta1 0.00 0.00 1.13; C2 2.77 0.55 2.70; H3 3.46 -0.25 2.99; H4 3.34 1.46 2.49; H5 2.04 0.71 3.51; O6 2.08 0.14 1.51; C7 0.57 3.09 2.67; H8 1.66 3.21 2.68; H9 0.22 2.73 3.65; H10 0.09 4.05 2.43; O11 0.21 2.15 1.65; C12 -1.12 -1.81 3.45; H13 -1.52 -2.54 2.72; H14 -1.97 -1.34 3.98; H15 -0.51 -2.36 4.19; O16 -0.35 -0.84 2.80; N17 -1.73 1.18 0.60; H18 -0.89 2.05 1.32; Ta(s) -1.45 0.15 -1.26; Ta(s) 0.54 -2.50 -0.88; Ta(s) 0.56 2.79 -0.83; N(s) 0.62 0.71 -0.85; Ta(s) 2.72 0.07 -0.46; N(s) -0.97 -1.48 0.10; Ta(s) -2.59 2.74 -0.48"}}, "run_times": ["a search for a fragment's poses with the learned potential PET-MAD (114 atoms): 1,458 s on 16 vCPUs (Intel Xeon).", "a search for a step's saddles with the learned potential PET-MAD (114 atoms): 804 s on 16 vCPUs (AMD EPYC).", "rev-vdW-DF2 search for a saddle and its ends in our DFT code, with the learned potential PET-MAD choosing the steps, 2 runs (114 atoms): 1,722 to 2,117 s each on 16 vCPUs (AMD EPYC, Intel Xeon).", "rev-vdW-DF2 relaxation of a slab in our DFT code (96 atoms): 72 s on 16 vCPUs (AMD EPYC).", "rev-vdW-DF2 single point on a slab in our DFT code, with a search for lower electronic states, 3 runs (96 to 114 atoms): 88 to 861 s each on 16 vCPUs (AMD EPYC, Intel Xeon).", "r²SCAN+rVV10 single point on a slab in our DFT code, with a search for lower electronic states, 2 runs (96 to 114 atoms): 280 to 386 s each on 16 vCPUs (AMD EPYC).", "optB88-vdW single point on a slab in our DFT code, with a search for lower electronic states, 2 runs (96 to 114 atoms): 127 to 230 s each on 16 vCPUs (AMD EPYC, Intel Xeon).", "RPBE single point on a slab in our DFT code, with a search for lower electronic states, 2 runs (96 to 114 atoms): 103 to 126 s each on 16 vCPUs (AMD EPYC, Intel Xeon).", "searches for saddles and their ends with a learned potential, and not DFT (114 atoms): 13 s on one shared H100.", "rev-vdW-DF2 force constants of an adsorbate by finite differences in our DFT code, 3 runs (114 atoms): 1,348 to 2,378 s each on 16 vCPUs (Intel Xeon)."]}